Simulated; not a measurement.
{"material": "Au(001) on Al₂O₃(11−20) (corundum structure)", "family": "metal films on oxides and halides", "design": {"metal": "Au(001)", "substrate": "Al2O3(11-20)"}, "interface": "Au(001) on Al₂O₃(11−20) (corundum structure)", "metal_structure": "fcc", "model": "A clean film on a clean face, at 0 K. It is strained to a common cell with at least six of its atoms to a layer, and never to a smaller one or a multiple of that, even where the two lattices match, so it usually meets the face at many different sites. The work of adhesion is the work to part them, or twice the metal's surface energy if that is less. The contact angle follows from it by the Young–Dupré equation.", "method": "r²SCAN+rVV10 with PAW at 450 eV, in the DFT code. The learned potential PET-MAD searched for the face's reconstruction and the film's placing, and DFT relaxed the lowest that it found, with the ceramic's lower half held and the film's outer layers rigid. There is no dipole correction. Each material's crystal and surface energy, and an insulator's band edges, were calculated once beforehand, and aren't among this design's timed runs.", "check_against_measurements": {"summary": "The work of adhesion was compared with published wetting, mostly read at second hand (Harding 1970, Ogino 1973, Li 1992, Gladkikh 2015, and others). Nearly all is of liquid drops, whose works were divided by 0.78, the median ratio of the liquids' measured tensions to the calculated surface energies. On 46 pairs, changes were 0.73 J/m² off, against 0.84 for predicting none, but changes of substrate alone were no better than predicting none, and Fe, Co and Ni on silica came out about 1 J/m² too low. So the least change is supported only for a change of metal. A single contact angle, fitted to all pairs, does better, at 0.60. Pairs that reacted in the laboratory were left out, though some are allowed here, such as Ti on MgO. The angle was not scored, and the height and the barrier are unchecked. Three pairs that were found later, on Y₂O₃ and BaTiO₃, were missed by 0.4 to 0.6 J/m², and leave those figures nearly as they are. Only 16 of the listed crystals were compared, so the rest are unchecked, as are films of Sb, Bi and compounds.", "properties": {"work of adhesion": {"bar": "missed, with an error in a change of 0.73 J/m² where at most 0.45 was allowed, and 73% of signs right where 80% were needed", "least_change_taken_as_resolved": "0.8 J/m²"}}, "failed": {"a work of adhesion's change between two substrates": "an error in a change of 0.68 J/m², against a bar of 0.45 and 0.60 for predicting no change"}}, "known_limit": "The work to part is the strained film's, while the metal's surface energy is the unstrained one. The contact angle, the cap on the work of adhesion and any interface energy therefore mix the two, and may be biased where the strain changes the film's area by over 5%, as it does in this cell. The size of that bias wasn't calculated.", "work_of_adhesion_J_per_m2": 0.8, "work_to_part_J_per_m2": 0.8, "work_to_part_before_sides_relax_J_per_m2": 1.21, "work_to_part_by_PET_MAD_J_per_m2": 0.23, "given_back_as_sides_relax_J_per_m2": {"film": 0.07, "ceramic": 0.34}, "contact_angle_degrees": 115, "metal_surface_energy_J_per_m2": 1.39, "ceramic_surface_energy_mean_of_both_faces_J_per_m2": 2.51, "first_layer_above_highest_ceramic_atom_angstrom": 2.1, "first_layer_to_nearest_ceramic_atom": {"Au–O": {"least_angstrom": 2.29, "mean_angstrom": 2.64, "film_atoms": 9, "film_atoms_near_the_least": 6, "near_means_within_angstrom": 0.35}, "Au–Al": {"least_angstrom": 2.63, "mean_angstrom": 3.26, "film_atoms": 9, "film_atoms_near_the_least": 2, "near_means_within_angstrom": 0.35}}, "in_the_top_angstrom_of_a_cell_of_the_bare_face": "3 O and 4 Al", "area_angstrom2": 71.2, "film_principal_strains": [-0.0059, -0.0537], "angle_as_laid_between_film_shortest_in_plane_bond_and_face_shortest_repeat_degrees": 32.4, "k_mesh": [3, 3, 1], "electron_barrier_with_HSE06_edges_eV": 3.78, "ceramic_HSE06_gap_on_its_mesh_eV": 8.16, "barrier_range_over_the_middle_atoms_eV": 0.33, "barrier_definition": "The bulk's HSE06 conduction edge, lined up on the electrostatic potential at the slab's middle atoms, less the slab's r²SCAN+rVV10 Fermi level. The range is the span of those atoms' line-ups. That span is between single sites of a thin, relaxed slab, and isn't the mean's error. In 173 test designs the innermost atoms alone moved the mean by at most about 0.25 eV.", "bulk_HSE06_and_r2SCAN_edges_seconds_on_16_CPUs": 27, "structure_relaxed_by_PET_MAD": {"cell_angstrom": [[-6.465, 5.094, 0.0], [-7.506, -5.094, 0.0], [0.0, 0.0, 28.653]], "elements": ["O", "O", "O", "O", "O", "O", "Al", "Al", "Al", "Al", "Al", "Al", "Al", "Al", "O", "O", "O", "O", "O", "O", "O", "O", "O", "O", "O", "O", "Al", "Al", "Al", "Al", "Al", "Al", "Al", "Al", "O", "O", "O", "O", "O", "O", "O", "O", "O", "O", "O", "O", "Al", "Al", "Al", "Al", "Al", "Al", "Al", "Al", "O", "O", "O", "O", "O", "O", "O", "O", "O", "O", "O", "O", "Al", "Al", "Al", "Al", "Al", "Al", "Al", "Al", "O", "O", "O", "O", "O", "O", "Au", "Au", "Au", "Au", "Au", "Au", "Au", "Au", "Au", "Au", "Au", "Au", "Au", "Au", "Au", "Au", "Au", "Au", "Au", "Au", "Au", "Au", "Au", "Au", "Au", "Au", "Au", "Au", "Au", "Au", "Au", "Au", "Au", "Au", "Au", "Au"], "positions_angstrom": [[-1.748, -0.003, 5.5], [-8.734, -0.003, 5.5], [-4.003, 1.808, 5.752], [-10.989, 1.808, 5.752], [-5.955, 3.285, 5.753], [-6.476, -1.809, 5.753], [-2.392, 1.327, 6.387], [-9.378, 1.327, 6.387], [-8.089, -1.332, 6.388], [-7.568, 3.762, 6.388], [-11.724, -1.608, 6.476], [-4.738, -1.608, 6.476], [-5.741, 1.606, 6.475], [-6.262, -3.488, 6.475], [-8.024, -3.317, 7.044], [-7.503, 1.777, 7.044], [-9.964, -1.778, 7.046], [-2.978, -1.778, 7.046], [-5.24, -0.0, 7.277], [-12.226, -0.0, 7.277], [-4.98, 2.546, 7.971], [-5.5, -2.548, 7.971], [-7.736, -0.761, 8.097], [-7.215, 4.333, 8.097], [-2.744, 0.761, 8.097], [-9.729, 0.761, 8.097], [-5.553, 4.073, 8.82], [-6.073, -1.021, 8.82], [-4.406, 1.021, 8.821], [-11.392, 1.021, 8.821], [-8.446, -4.03, 8.76], [-7.925, 1.064, 8.76], [-9.541, -1.064, 8.76], [-2.555, -1.064, 8.76], [-6.23, 0.78, 9.521], [-6.75, -4.314, 9.521], [-11.235, -0.78, 9.521], [-4.249, -0.78, 9.521], [-8.993, -2.547, 9.713], [-8.472, 2.547, 9.713], [-1.751, 0.0, 10.279], [-8.735, 0.0, 10.306], [-3.987, 1.761, 10.487], [-10.976, 1.757, 10.505], [-5.976, 3.308, 10.47], [-6.477, -1.76, 10.502], [-2.286, 1.503, 11.182], [-9.306, 1.47, 11.256], [-8.163, -1.482, 11.229], [-7.668, 3.593, 11.177], [-11.65, -1.517, 11.148], [-4.68, -1.518, 11.168], [-5.821, 1.516, 11.157], [-6.299, -3.602, 11.204], [-7.992, -3.295, 11.885], [-7.488, 1.769, 11.9], [-9.983, -1.765, 11.897], [-3.011, -1.796, 11.894], [-5.24, -0.003, 12.045], [-12.245, -0.035, 12.001], [-4.981, 2.547, 12.724], [-5.509, -2.562, 12.793], [-7.761, -0.771, 12.984], [-7.26, 4.317, 12.892], [-2.694, 0.798, 12.922], [-9.693, 0.793, 13.064], [-5.469, 4.186, 13.43], [-5.997, -0.989, 13.624], [-4.466, 0.961, 13.477], [-11.45, 1.116, 13.942], [-8.41, -3.885, 13.542], [-7.833, 1.172, 13.597], [-9.651, -1.121, 13.581], [-2.585, -1.17, 13.542], [-6.198, 0.744, 14.254], [-6.849, -4.405, 14.252], [-11.287, -0.729, 14.266], [-4.178, -0.684, 14.237], [-9.046, -2.531, 14.473], [-8.372, 2.597, 14.491], [-7.243, -1.108, 16.698], [-9.452, 0.603, 16.744], [-11.458, -1.519, 16.782], [-13.131, -3.818, 16.799], [-11.559, 2.279, 16.33], [-13.535, 0.266, 16.811], [-15.236, -2.06, 16.717], [-9.301, -3.216, 16.736], [-17.478, -0.455, 16.795], [-5.436, -0.754, 18.917], [-7.591, 0.967, 18.908], [-9.385, -1.261, 18.902], [-11.21, -3.491, 18.918], [-9.746, 2.663, 18.878], [-11.531, 0.471, 18.909], [-13.391, -1.799, 18.91], [-13.698, 2.146, 18.926], [-15.532, -0.096, 18.88], [-7.441, -0.967, 21.103], [-9.596, 0.731, 21.103], [-11.38, -1.533, 21.103], [-13.164, -3.797, 21.103], [-11.752, 2.429, 21.103], [-13.535, 0.165, 21.103], [-15.319, -2.099, 21.103], [-9.225, -3.231, 21.103], [-17.474, -0.401, 21.103], [-5.472, -0.684, 23.154], [-7.627, 1.014, 23.154], [-9.411, -1.25, 23.154], [-11.194, -3.514, 23.154], [-9.782, 2.712, 23.154], [-11.566, 0.448, 23.154], [-13.35, -1.816, 23.154], [-13.721, 2.146, 23.154], [-15.505, -0.118, 23.154]]}, "structure_relaxed_by_DFT": {"cell_angstrom": [[-6.465, 5.094, 0.0], [-7.506, -5.094, 0.0], [0.0, 0.0, 28.653]], "elements": ["O", "O", "O", "O", "O", "O", "Al", "Al", "Al", "Al", "Al", "Al", "Al", "Al", "O", "O", "O", "O", "O", "O", "O", "O", "O", "O", "O", "O", "Al", "Al", "Al", "Al", "Al", "Al", "Al", "Al", "O", "O", "O", "O", "O", "O", "O", "O", "O", "O", "O", "O", "Al", "Al", "Al", "Al", "Al", "Al", "Al", "Al", "O", "O", "O", "O", "O", "O", "O", "O", "O", "O", "O", "O", "Al", "Al", "Al", "Al", "Al", "Al", "Al", "Al", "O", "O", "O", "O", "O", "O", "Au", "Au", "Au", "Au", "Au", "Au", "Au", "Au", "Au", "Au", "Au", "Au", "Au", "Au", "Au", "Au", "Au", "Au", "Au", "Au", "Au", "Au", "Au", "Au", "Au", "Au", "Au", "Au", "Au", "Au", "Au", "Au", "Au", "Au", "Au", "Au"], "positions_angstrom": [[-1.748, -0.003, 5.5], [-8.734, -0.003, 5.5], [-4.003, 1.808, 5.752], [-10.989, 1.808, 5.752], [-5.955, 3.285, 5.753], [-6.476, -1.809, 5.753], [-2.392, 1.327, 6.387], [-9.378, 1.327, 6.387], [-8.089, -1.332, 6.388], [-7.568, 3.762, 6.388], [-11.724, -1.608, 6.476], [-4.738, -1.608, 6.476], [-5.741, 1.606, 6.475], [-6.262, -3.488, 6.475], [-8.024, -3.317, 7.044], [-7.503, 1.777, 7.044], [-9.964, -1.778, 7.046], [-2.978, -1.778, 7.046], [-5.24, -0.0, 7.277], [-12.226, -0.0, 7.277], [-4.98, 2.546, 7.971], [-5.5, -2.548, 7.971], [-7.736, -0.761, 8.097], [-7.215, 4.333, 8.097], [-2.744, 0.761, 8.097], [-9.729, 0.761, 8.097], [-5.553, 4.073, 8.82], [-6.073, -1.021, 8.82], [-4.406, 1.021, 8.821], [-11.392, 1.021, 8.821], [-8.446, -4.03, 8.76], [-7.925, 1.064, 8.76], [-9.541, -1.064, 8.76], [-2.555, -1.064, 8.76], [-6.23, 0.78, 9.521], [-6.75, -4.314, 9.521], [-11.235, -0.78, 9.521], [-4.249, -0.78, 9.521], [-8.993, -2.547, 9.713], [-8.472, 2.547, 9.713], [-1.747, -0.001, 10.269], [-8.733, -0.0, 10.292], [-3.98, 1.774, 10.464], [-10.98, 1.758, 10.489], [-5.976, 3.318, 10.463], [-6.484, -1.758, 10.488], [-2.286, 1.506, 11.173], [-9.306, 1.472, 11.24], [-8.157, -1.474, 11.239], [-7.67, 3.587, 11.172], [-11.649, -1.516, 11.153], [-4.7, -1.506, 11.193], [-5.812, 1.514, 11.154], [-6.298, -3.591, 11.195], [-7.988, -3.297, 11.871], [-7.486, 1.767, 11.879], [-9.976, -1.768, 11.883], [-3.011, -1.801, 11.876], [-5.225, 0.016, 12.015], [-12.237, -0.02, 12.013], [-4.977, 2.546, 12.68], [-5.506, -2.547, 12.752], [-7.758, -0.768, 12.987], [-7.26, 4.312, 12.877], [-2.696, 0.78, 12.883], [-9.703, 0.774, 12.995], [-5.474, 4.157, 13.432], [-6.011, -1.075, 13.81], [-4.476, 0.936, 13.436], [-11.446, 1.082, 13.82], [-8.411, -3.921, 13.514], [-7.82, 1.129, 13.565], [-9.636, -1.128, 13.569], [-2.584, -1.18, 13.52], [-6.172, 0.756, 14.221], [-6.84, -4.413, 14.22], [-11.283, -0.754, 14.227], [-4.162, -0.692, 14.219], [-9.045, -2.559, 14.424], [-8.389, 2.56, 14.43], [-7.288, -1.071, 16.413], [-9.515, 0.62, 16.513], [-11.435, -1.541, 16.623], [-13.139, -3.774, 16.626], [-11.618, 2.32, 16.136], [-13.552, 0.196, 16.655], [-15.27, -2.042, 16.579], [-9.291, -3.256, 16.602], [-17.476, -0.401, 16.642], [-5.477, -0.736, 18.693], [-7.629, 0.974, 18.672], [-9.383, -1.238, 18.685], [-11.225, -3.487, 18.73], [-9.788, 2.678, 18.671], [-11.54, 0.487, 18.692], [-13.392, -1.796, 18.72], [-13.699, 2.166, 18.7], [-15.537, -0.091, 18.704], [-7.448, -0.957, 20.858], [-9.603, 0.741, 20.858], [-11.387, -1.523, 20.858], [-13.171, -3.787, 20.858], [-11.758, 2.439, 20.858], [-13.542, 0.175, 20.858], [-15.326, -2.089, 20.858], [-9.232, -3.221, 20.858], [-17.481, -0.391, 20.858], [-5.479, -0.674, 22.908], [-7.634, 1.024, 22.908], [-9.418, -1.24, 22.908], [-11.202, -3.504, 22.908], [-9.789, 2.722, 22.908], [-11.573, 0.458, 22.908], [-13.357, -1.806, 22.908], [-13.728, 2.156, 22.908], [-15.512, -0.108, 22.908]]}, "run_times": ["search of a film's placings with PET-MAD (116 atoms): 74 s on 16 vCPUs (Intel Xeon).", "r²SCAN+rVV10 relaxation of a slab, 5 runs (36 to 116 atoms): 126 to 497 s each on 16 vCPUs (AMD EPYC, Intel Xeon).", "r²SCAN+rVV10 levels of a slab (116 atoms): 83 s on 16 vCPUs (AMD EPYC)."]}